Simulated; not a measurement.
{"formula": "CaPdAgZn", "space_group": "R3m", "property": "relaxed structure and formation energy", "method": {"name": "r²SCAN", "program": "dft", "known_error": "On alloys and other crystals with few anions or none in our tests, it missed measured formation enthalpies by 0.05 eV per atom and volumes by 1.5% on average. Its competing phases and elements may have used any of our builds. Put on one zero, their energies agreed within 0.13 meV per atom in nine of ten, but about one magnetic run in fifty ended in another state."}, "notes": ["A learned potential took the relaxation's first steps, and DFT finished it. No distortion of lower symmetry was looked for, except any that an order of spins or orbitals brings, so the crystal may be unstable against one.", "The hull is built from a list of measured and predicted phases of these elements, in the same method. Most of those were relaxed by a learned potential and then loosely by DFT, which in a few left the potential's cell as it was.", "In our tests the cohesive energies of 22 transition metals missed by 0.4 eV per atom on average, and a compound carries its elements' errors in proportion.", "The states at the Fermi level are averaged over about 0.1 eV.", "Our list of phases has no other structure of this formula, so none was compared."], "values": {"formation_energy_eV_per_atom": -0.422, "energy_above_hull_meV_per_atom": 85, "cohesive_energy_eV_per_atom": 3.05, "band_gap_eV": 0.0, "states_at_fermi_level_per_eV_per_atom": 0.36, "unenhanced_sommerfeld_coefficient_mJ_per_K2_per_mol_of_atoms": 0.86, "density_g_per_cm3": 6.42, "volume_Å3_per_atom": 20.67, "magnetic_order": "none", "dimensions_of_bonding": 3, "is_polar": true, "nearest_neighbours_Å": {"Pd–Zn": 2.58, "Ag–Zn": 2.7, "Ca–Pd": 2.97}, "neighbours": {"Ca": "4 Pd (1 at 2.97 and 3 at 3.17 Å), 4 Ag (1 at 3.00 and 3 at 3.16 Å) and 3 Zn at 3.35 Å", "Pd": "3 Zn at 2.58 Å, 3 Ag at 2.80 Å and 4 Ca (1 at 2.97 and 3 at 3.17 Å)", "Ag": "3 Zn at 2.70 Å, 3 Pd at 2.80 Å and 4 Ca (1 at 3.00 and 3 at 3.16 Å)", "Zn": "3 Pd at 2.58 Å, 3 Ag at 2.70 Å and 3 Ca at 3.35 Å"}, "lowest_mixture_of_other_formulas": [{"formula": "CaPd2Zn3", "space_group": "P6/mmm", "share_of_atoms": 0.386, "formation_energy_eV_per_atom": -0.596, "structure_is_by_analogy": true}, {"formula": "Ca2Ag7", "space_group": "Cmcm", "share_of_atoms": 0.321, "formation_energy_eV_per_atom": -0.218, "structure_is_from": "the Materials Project"}, {"formula": "Ca2Pd2Zn", "space_group": "Immm", "share_of_atoms": 0.25, "formation_energy_eV_per_atom": -0.701, "structure_is_by_analogy": true}, {"formula": "Ca2Pd3Zn", "space_group": "R-3m", "share_of_atoms": 0.043, "formation_energy_eV_per_atom": -0.733, "structure_is_from": "Alexandria"}], "energy_above_that_mixture_meV_per_atom": 85}, "structure": {"cell": {"a": 4.442, "c": 14.511}, "sites": [["Ca", "3a", 0, 0, 0], ["Pd", "3a", 0, 0, 0.2044], ["Ag", "3a", 0, 0, 0.7933], ["Zn", "3a", 0, 0, 0.5177]], "relaxed_in": "r²SCAN", "before_relaxation": {"source": "a calculated one from the Alexandria database", "space_group": "R3m", "cell": {"a": 4.505, "c": 14.401}, "sites": [["Ca", "3a", 0, 0, 0], ["Pd", "3a", 0, 0, 0.2062], ["Ag", "3a", 0, 0, 0.7908], ["Zn", "3a", 0, 0, 0.5186]]}}, "notes_on_the_results": {"notes": ["The formation energy is relative to fcc Ca, fcc Pd (ferromagnetic in r²SCAN, unlike the real metal; the moments lower that metal by about 10 meV per Pd atom), fcc Ag and hcp Zn.", "No lower state came from starting with parallel spins."]}, "run_times": {"relaxation_and_ground_state": ["The learned potential PET-MAD, first guess at the structure, which DFT may not use (4 atoms): 18 s on 4 vCPUs (AMD EPYC).", "r²SCAN single point, 4 runs (4 atoms): from 9 s (432 k-points, light settings) to 14 s (100 k-points, spin-polarised) on 4 vCPUs (Intel Xeon), summing to 47 s.", "r²SCAN relaxation (4 atoms, 675 k-points, 6 steps): 35 s on 4 vCPUs (Intel Xeon).", "r²SCAN relaxation (4 atoms, 2,700 k-points, 5 steps): 10 s on 16 vCPUs (AMD EPYC).", "r²SCAN single point with band energies (4 atoms, 675 k-points, bands at 292 k-points): 29 s on 4 vCPUs (Intel Xeon).", "Together these used 11 vCPU-minutes."]}}